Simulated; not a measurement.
{"formula": "Ca2Ir2Si", "space_group": "C2/c", "property": "optical response and colour of a metal", "method": {"name": "r²SCAN", "program": "dft", "known_error": "In our tests on 21 metals, its reflectance near 633 nm missed the measured one by 4 percentage points in the median, but by 19 to 28 in copper, TiN and AuAl₂, and in an earlier test by 38 in VN."}, "notes": ["The spectrum is that of independent particles, without local fields or spin–orbit coupling. The free electrons' damping isn't calculated, but taken as 0.1 eV. The transitions between bands are smeared by 0.1 eV, and their lifetimes, which would smooth peaks and dips, are left out.", "A reflectance is a flat surface's at normal incidence, and the colour is that of its mirror reflection in daylight. They and ε are means over polarisations. The film is free-standing and has that mean ε, and the sunlight is AM1.5G. The sphere is far smaller than the wavelength, and a value for a range is a mean over photon energy. The dip is the lowest clear local minimum from 390 to 750 nm, and its place is only rough.", "The lowest plasmon is taken as the first energy at which ε₁ rises through zero with an ε₂ under 2, or under 5 if that zero is sharp. The strongest peak of energy loss can lie far higher. Over 8 eV ε₁ often grazes zero, so the plasmon can be many eV wide, and another zero could have counted. Its energy hasn't been tested against measurement."], "structure": {"cell": {"a": 9.676, "b": 5.82, "c": 7.287, "beta": 100.45}, "sites": [["Ca", "8f", 0.146, 0.1313, 0.1388], ["Ir", "8f", 0.1324, 0.3571, 0.51], ["Si", "4e", 0, 0.5647, 0.25]], "relaxed_in": "r²SCAN", "starting_structure": "a measured one from the Crystallography Open Database"}, "values": {"unscreened_plasma_energy_of_free_electrons_eV": 2.48, "least_unscreened_plasma_energy_over_polarisations_eV": 1.51, "polarisation_of_plasmon_and_onset": "in the direction in which the crystal conducts best", "lowest_plasmon_eV": 13.77, "interband_onset_eV": null, "reflectance_percent": {"450 nm": 42, "550 nm": 42, "633 nm": 41, "650 nm": 42}, "permittivity_at_633_nm": {"ε1": 3.6, "ε2": 13}, "dip_in_reflectance": {"wavelength_nm": 610, "reflectance_percent": 40}, "interband_ε2": {"0.5 eV": 20, "0.75 eV": 29, "1 eV": 31, "1.25 eV": 19, "1.5 eV": 18, "2 eV": 13, "3 eV": 12, "5 eV": 6.3}, "colour_CIELAB": {"L*": 71, "a*": -1, "b*": -1, "C*": 1}, "sunlight_absorbed_by_an_opaque_piece_percent": 53, "daylight_through_a_10_nm_film_percent": 33, "width_of_hyperbolic_range_eV": 0.0, "absorption_of_a_small_sphere_in_water_um2_per_um3": {"400 to 700 nm": 13, "700 to 1350 nm": 6.6}, "mean_interband_ε2_from_800_to_2500_nm": 24}, "ground_state": {"method": "r²SCAN", "program": "dft", "energy_above_hull_meV_per_atom": 0, "magnetic_order": "none"}, "notes_on_the_results": {"notes": ["The free electrons' plasma energy is 2.48 eV (3.5 at 9° from c, 2.0 along b and 1.5 nearly perpendicular to the bc plane). The plasmon is given for light polarised in the direction in which the crystal conducts best. That polarisation's ε₁ first rises through zero at 0.60 eV, but with an ε₂ of 32 that is too damped to count as a plasmon. The lowest zero that is sharp, or has little loss, is the plasmon at 13.77 eV.", "Up to 8 eV, the mean ε₂ of the transitions between bands has a local peak of 33 at 0.9 eV. For light polarised in the direction in which the crystal conducts best, the ε₂ of the transitions between bands is already over 1 at 0.3 eV, the lowest energy that is looked at, so no onset is given. A clear window, in which it stays under 1 just above the plasmon, is looked for only where the plasmon lies under 5 eV.", "At 633 nm, by axis, ε is 0.74 + 22i at 15° from c, 4.4 + 7.1i along b and 5.6 + 11i at 26° from a. Depending on the polarisation, the reflectance runs from 30 to 55%, a contrast of 25 points.", "The absorption of a small sphere of it in water has no strong, clear peak between 0.5 and 5 eV, but rises to 70 μm² per μm³ by 5 eV. The sphere's plasmon needs ε₁ near −3.5 and a small ε₂.", "From 2.04 eV to 3.98 eV, ε₁ is negative for one polarisation and positive for another, and that is the widest of several such stretches. But to count as hyperbolic it has to be larger in size than ε₂ in both, and no such range is 0.05 eV wide. Within that stretch it comes nearest at 3.32 eV, where ε is −4.1 + 11i at 8° from c and 6.1 + 12i along b."]}, "run_times": {"this_property": ["r²SCAN single point with independent-particle optics (10 atoms, 300 k-points, 99 empty bands): 11 min on 16 vCPUs (AMD EPYC)."]}}